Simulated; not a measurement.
{"formula": "CeNiIn", "space_group": "P-62m", "property": "magnetic ground state among collinear orders", "method": {"name": "r²SCAN", "program": "dft", "known_error": "On compounds of Ce, Yb and the actinides in our tests, it told rightly whether a magnet has a net moment or is an antiferromagnet in 29 of 41, and gave moments to 30 of 43 that have no magnetic order."}, "notes": ["The moments are spins alone, and a site's is that within a sphere whose radius is about 0.4 of its atom's shortest bond.", "A label such as Ni2 counts that element's sites, in the structure's order.", "r²SCAN leaves the 4f electron of trivalent Ce at the Fermi level, which can make an insulator a metal. A partly filled 4f shell has several states in r²SCAN, and a calculation can end in one that is up to 0.1 eV per atom above the lowest.", "The moment on Ce is the spin alone, without the orbital moment, which opposes the spin and is usually larger."], "caution": "Some of these results are doubtful; see the notes after them.", "structure": {"cell": {"a": 7.491, "c": 3.922}, "sites": [["Ce", "3f", 0.4171, 0, 0], ["Ni", "1a", 0, 0, 0], ["Ni", "2d", "1/3", "2/3", 0.5], ["In", "3g", 0.7548, 0, 0.5]], "relaxed_in": "r²SCAN", "starting_structure": "a calculated one from the Materials Project"}, "values": {"magnetic_order": "antiferromagnetic", "kind_of_order_is_decided_in_this_method": false, "net_moment_μB_per_formula_unit": 0.0, "site_moments_μB": {"Ce": [0.83, -0.83, 0.73, -0.73], "Ni2": [0.04, -0.04]}, "list_of_orders": [{"order": "the ground state's order (spins opposed in 4/9 of the Ce–Ce pairs at 3.90 Å and none at 5.41 Å)", "energy_meV_per_magnetic_atom": -31}, {"order": "spins opposed in 7/9 of the Ce–Ce pairs at 3.90 Å and 2/3 at 5.41 Å", "energy_meV_per_magnetic_atom": -29}, {"order": "spins opposed in 7/9 of the Ce–Ce pairs at 3.90 Å and none at 5.41 Å", "energy_meV_per_magnetic_atom": -27}, {"order": "spins opposed in 4/9 of the Ce–Ce pairs at 3.90 Å and 2/3 at 5.41 Å", "energy_meV_per_magnetic_atom": -26}, {"order": "parallel spins", "energy_meV_per_magnetic_atom": 0}]}, "measured": ["Measurements find no magnetic order, down to 0.05 K (quoted by Klicpera et al., Acta Physica Polonica A, 2017)."], "ground_state": {"method": "r²SCAN", "program": "dft", "energy_above_hull_meV_per_atom": 0}, "notes_on_the_results": {"notes": ["By their coarse meshes of k-points, the list's energies can be several meV off.", "The magnetic order is undecided, since the lowest states are too close to rank with confidence. One of them has a net moment of 0.7 μB per formula unit, and the values are for another. Spins are opposed in 2/3 of the Ce–Ce pairs at 3.90 Å and in none at 3.92 Å. The spins form (110) layers 0.9 to 2.8 Å apart, two up and two down. Only some starts reach its moments, and DFT often gives such a metal moments that the real one lacks, so this one's may not be real.", "This is the lowest state found from 14 collinear starts. The list's distances and energies, per Ce, are from rougher runs with fewer k-points, on one structure close to the final one. With the two compared states relaxed and with the full k-points, this state lies 0.5 meV per Ce below parallel spins. The list leaves out further states, from −8.0 up.", "In its magnetic order, a distortion shifts atoms by up to 0.03 Å, which is averaged out in the structure that is given."]}}